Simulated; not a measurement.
{"formula": "Ba2SnO4", "space_group": "I4/mmm", "property": "band gap's change with temperature", "method": {"name": "the non-adiabatic theory of Allen, Heine and Cardona, with r²SCAN's electrons and harmonic phonons from displaced atoms in a supercell, and a learned potential's thermal expansion", "program": "VASP 6.6.1, with our DFT code for the Born charges, the electronic permittivity and the expansion's effect on the gap; UPET 0.3.1 for the learned potentials; phonopy 4.13.0 to test the phonons; and our own scripts for the force constants, the longest polar waves, Fröhlich's estimate and the expansion", "known_error": "In our tests on tetrahedral group IV, III–V and II–VI semiconductors, 12 slopes near 300 K were typically 12% off measurement, mostly too gentle, and 15 zero-point shifts 40% off (most against the values in Miglio et al., arXiv:2011.12765), mostly too large in size, but other crystals may err far more: in LiH the method missed nearly all of the gap's measured fall from 0 to 300 K."}, "notes": ["Each shift, and each change of the cell, is from the static crystal, whose atoms are at rest. A band edge's shift is positive upward in energy. The edges' wave vectors are the ground state's, and a real or warm crystal may order its valleys otherwise. Excitons, spin–orbit coupling and the phonons' anharmonicity are left out.", "The thermal expansion is by the quasi-harmonic approximation to first order, in the learned potential PET-OMAD, on a structure that the potential relaxed and DFT didn't. Its strains are put on the cell that is given, and DFT gives their effect on the gap.", "Such potentials' expansions are typically 10 to 20% off measurement, and sometimes far more, and they often err on which axis expands more.", "The phonons were calculated in one supercell, of 112 atoms and with one wave vector for its electrons, and interpolated to a mesh of 18×18×18, with a correction for longer polar waves.", "A broadening of the levels by 20 meV leaves the polar phonons' part of the slope unsure by about 20%, and usually too steep.", "Fröhlich's binding, αħω, is what the field of the polar phonons alone would give a carrier at its band edge, and is only for comparison. Its mass is the square of the mean of √m over directions and over the edge's bands, a polar phonon's energy from the edge.", "A band edge's k is in the reciprocal vectors of the cell that is given.", "The gap at 300 K is the ground state's gap without spin–orbit coupling plus the shift, so it has that gap's error.", "The remaining notes are on the crystal's structure and ground state.", "The gap in r²SCAN is typically 20 to 30% too narrow, by our tests."], "caution": "Some of these results are doubtful; see the notes after them.", "values": {"slope_at_300_K_meV_per_K": -1.1, "zero_point_shift_meV": -476, "shift_at_300_K_meV": -667, "change_from_0_to_300_K_meV": -191, "band_gap_at_300_K_in_r²SCAN_eV": 2.78, "by_vibrations_at_a_fixed_lattice": {"slope_at_300_K_meV_per_K": -0.82, "zero_point_shift_meV": -424, "shift_at_300_K_meV": -557}, "by_thermal_expansion": {"slope_at_300_K_meV_per_K": -0.28, "zero_point_shift_meV": -52, "shift_at_300_K_meV": -110}, "valence_edge_at_a_fixed_lattice": {"at": "a point near k = (0.32, 0, 0)", "slope_at_300_K_meV_per_K": 0.46, "zero_point_shift_meV": 259, "shift_at_300_K_meV": 331}, "conduction_edge_at_a_fixed_lattice": {"at": "Γ", "slope_at_300_K_meV_per_K": -0.36, "zero_point_shift_meV": -165, "shift_at_300_K_meV": -226}, "frohlich_coupling": {"hole": 4.5, "electron": 2.0}, "frohlich_binding_meV": {"hole": 237, "electron": 106}, "frohlich_mass_m_e": {"hole": 2.0, "electron": 0.4}, "mean_electronic_permittivity": 4.0, "mean_static_permittivity": 17.6, "mean_polar_phonon_meV": 53, "mean_phonon_meV": 33, "rms_displacement_along_one_axis_pm": {"O": {"0 K": 6.2, "300 K": 9.6}, "Sn": {"0 K": 2.9, "300 K": 5.8}, "Ba": {"0 K": 3.6, "300 K": 8.1}}, "volume_change_in_a_learned_potential_percent": {"0 K": 0.71, "300 K": 1.5}, "axes_change_at_300_K_in_a_learned_potential_percent": {"a": 0.47, "c": 0.56}}, "structure": {"cell": {"a": 4.158, "c": 13.315}, "sites": [["Ba", "4e", 0, 0, 0.3539], ["Sn", "2a", 0, 0, 0], ["O", "4c", 0, 0.5, 0], ["O", "4e", 0, 0, 0.1552]], "relaxed_in": "r²SCAN", "starting_structure": "a measured one from the Crystallography Open Database"}, "ground_state": {"method": "r²SCAN", "program": "our DFT code", "energy_above_hull_meV_per_atom": 0, "band_gap_eV": 3.45, "band_gap_with_spin_orbit_eV": 3.45, "magnetic_order": "none"}, "notes_on_the_results": {"notes": ["A second learned potential, PET-MAD, gives its own expansion, likewise of a structure that it relaxed, which moves the gap by −49 meV at 0 K and −99 meV at 300 K, with a slope of −0.243 meV/K.", "Halving that mesh moves the shifts at 0 and 300 K by 21 and 18 meV, and the slope by 0.01 meV/K.", "Another valley lies close to the valence edge, and may shift differently.", "In VASP's runs for the vibrations, the gap between the wave vectors of the ground state's edges is 3.44 eV before any shift."]}, "run_times": {"this_property": ["Our DFT code, r²SCAN single point, 8 runs (7 atoms): from 5 s (72 k-points) to 9 s (400 k-points) on 4 vCPUs (AMD EPYC), summing to 63 s.", "Our DFT code, r²SCAN DFPT permittivity and Born charges with their ground state (7 atoms, 72 k-points, further k-points of its own for the field's response): 18 s on 4 vCPUs (AMD EPYC).", "The learned potential PET-OMAD, relaxation, and quasi-harmonic phonons in supercells (7-atom unit cell): 1.8 min on 4 vCPUs (AMD EPYC).", "Our DFT code, r²SCAN single point with band energies, 10 runs (7 atoms, 72 k-points): from 6 s (bands at 7 k-points) to 11 s (bands at 40 k-points) on 4 vCPUs (AMD EPYC), summing to 79 s.", "The learned potential PET-MAD, relaxation, and quasi-harmonic phonons in supercells (7-atom unit cell): 2.5 min on 4 vCPUs (AMD EPYC)."]}}